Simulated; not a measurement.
{"series": "W adatoms on faces of Pd", "what_changes": "the face", "about": "These values are gathered from the members' own records, and the series may have further members that aren't given here. A pair of members is compared in the methods that have both. The methods disagree on it if two put it in opposite orders, each by more than any stated margin, and it's otherwise too close to tell if one is within that margin. Signs are counted likewise. A percentage is null where the mean size is within the margin. Agreement between methods doesn't show that they're right.", "quantities": [{"quantity": "barrier for hopping, in the easiest direction, in eV", "methods_and_checks": ["Plane-wave PAW in the DFT code. Sites and paths were searched on a learned potential that was corrected to each member's first method, and were converged in every semilocal one, while any hybrid's values are single points. A barrier for hopping is the highest saddle on the lowest route that was found from the adatom's lowest site to a copy of it, less that site's energy. On flat faces, mostly of metals, r²SCAN+rVV10's barriers have a median error of 26% against 87 measurements, which misses our mark of 20%."], "members": [{"member": "Pd(100)", "note": "Its own record lists a doubt, and the adatom is only metastable on the surface. A rearranged structure has an adsorption energy of -9.43 eV in PBEsol.", "PBEsol": 2.452, "r²SCAN+rVV10": 2.191}, {"member": "Pd(111)", "note": "Its own record lists a doubt.", "PBEsol": 0.06, "r²SCAN+rVV10": 0.086, "RPBE": 0.102}], "agreement": {"margin": 0.02, "all methods": {"on_each_member's_sign": {"agree": 2, "disagree": 0}, "on_each_pair's_order": {"agree": 1, "disagree": 0}}, "r²SCAN+rVV10 against PBEsol": {"on_each_member's_sign": {"agree": 2, "disagree": 0}, "on_each_pair's_order": {"agree": 1, "disagree": 0}, "mean_difference": -0.118, "mean_absolute_difference_as_percent_of_the_mean_size": 11.4, "mean_absolute_difference_in_changes_between_members_as_percent_of_their_mean_size": 12.0}}}, {"quantity": "adsorption energy, in eV", "methods_and_checks": ["Plane-wave PAW in the DFT code. Sites and paths were searched on a learned potential that was corrected to each member's first method, and were converged in every semilocal one, while any hybrid's values are single points. An adsorption energy is from the clean slab and the free atom, and is negative where the atom binds. Against 26 measured adsorption energies of metal atoms, nearly all on metals, r²SCAN+rVV10's median error is 26% (0.53 eV; always guessing the measured median gives 15%), and it binds too strongly in 21. That misses our mark of 10%."], "members": [{"member": "Pd(100)", "note": "Its own record lists a doubt, and the adatom is only metastable on the surface. A rearranged structure has an adsorption energy of -9.43 eV in PBEsol.", "PBEsol": -7.767, "r²SCAN+rVV10": -6.667}, {"member": "Pd(111)", "note": "Its own record lists a doubt.", "PBEsol": -6.299, "r²SCAN+rVV10": -5.214, "RPBE": -4.876}], "agreement": {"margin": 0.02, "all methods": {"on_each_member's_sign": {"agree": 2, "disagree": 0}, "on_each_pair's_order": {"agree": 1, "disagree": 0}}, "r²SCAN+rVV10 against PBEsol": {"on_each_member's_sign": {"agree": 2, "disagree": 0}, "on_each_pair's_order": {"agree": 1, "disagree": 0}, "mean_difference": 1.09, "mean_absolute_difference_as_percent_of_the_mean_size": 15.5, "mean_absolute_difference_in_changes_between_members_as_percent_of_their_mean_size": 1.0}}}]}